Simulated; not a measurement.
{"formula": "CaLa14Al", "space_group": "P4/mmm", "property": "relaxed structure and formation energy", "method": {"name": "r²SCAN", "program": "dft", "known_error": "On alloys and other crystals with few anions or none in our tests, it missed measured formation enthalpies by 0.05 eV per atom and volumes by 1.5% on average. Its competing phases and elements may have used any of our builds. Put on one zero, their energies agreed within 0.13 meV per atom in nine of ten, but about one magnetic run in fifty ended in another state."}, "notes": ["A learned potential took the relaxation's first steps, and DFT finished it. No distortion of lower symmetry was looked for, except any that an order of spins or orbitals brings, so the crystal may be unstable against one.", "The hull is built from a list of measured and predicted phases of these elements, in the same method. Most of those were relaxed by a learned potential and then loosely by DFT, which in a few left the potential's cell as it was.", "The states at the Fermi level are averaged over about 0.1 eV.", "A label such as La1 counts that element's sites, in the structure's order.", "The formation energy is relative to fcc Ca, double hcp La and fcc Al.", "Our list of phases has no other structure of this formula, so none was compared."], "caution": "Some of these results are doubtful; see the notes after them.", "values": {"formation_energy_eV_per_atom": -0.021, "energy_above_hull_meV_per_atom": 44, "cohesive_energy_eV_per_atom": 3.82, "band_gap_eV": 0.0, "states_at_fermi_level_per_eV_per_atom": 1.24, "unenhanced_sommerfeld_coefficient_mJ_per_K2_per_mol_of_atoms": 2.93, "density_g_per_cm3": 5.79, "volume_Å3_per_atom": 36.08, "magnetic_order": "antiferromagnetic", "kind_of_order_is_decided_in_this_method": true, "net_moment_μB_per_formula_unit": 0.0, "dimensions_of_bonding": 3, "is_polar": false, "nearest_neighbours_Å": {"La–La": 3.51, "La–Al": 3.55, "Ca–La": 3.73}, "neighbours": {"Ca": "12 La (4 at 3.73 and 8 at 3.78 Å) [cuboctahedron]", "La1": "12 La (4 at 3.73 and 8 at 3.85 Å) [cuboctahedron]", "La2": "12 La (8 at 3.63 and 4 at 3.73 Å) [cuboctahedron]", "La3": "12 La (4 at 3.73 and 8 at 3.74 Å) [cuboctahedron]", "La4": "8 La at 3.66 Å, 2 Ca at 3.73 Å and 2 Al at 3.73 Å [cuboctahedron]", "La5": "10 La at 3.51 to 3.96 Å, 1 Al at 3.55 Å and 1 Ca at 3.78 Å [cuboctahedron]", "Al": "12 La (8 at 3.55 and 4 at 3.73 Å) [cuboctahedron]"}, "energy_above_that_mixture_meV_per_atom": 44}, "structure": {"cell": {"a": 7.463, "c": 10.363}, "sites": [["Ca", "1a", 0, 0, 0], ["La", "1b", 0, 0, 0.5], ["La", "1d", 0.5, 0.5, 0.5], ["La", "2e", 0, 0.5, 0.5], ["La", "2f", 0, 0.5, 0], ["La", "8r", 0.265, 0.265, 0.2447], ["Al", "1c", 0.5, 0.5, 0]], "relaxed_in": "r²SCAN", "before_relaxation": {"source": "a calculated one from the Alexandria database", "space_group": "P4/mmm", "cell": {"a": 7.369, "c": 10.351}, "sites": [["Ca", "1a", 0, 0, 0], ["La", "1b", 0, 0, 0.5], ["La", "1d", 0.5, 0.5, 0.5], ["La", "2e", 0, 0.5, 0.5], ["La", "2f", 0, 0.5, 0], ["La", "8r", 0.2644, 0.2644, 0.2445], ["Al", "1c", 0.5, 0.5, 0]]}}, "notes_on_the_results": {"notes": ["Only some starts reach its moments, and DFT often gives such a metal moments that the real one lacks, so this one's may not be real."]}, "run_times": {"relaxation_and_ground_state": ["The learned potential PET-MAD, first guess at the structure, which DFT may not use (16 atoms): 9 s on 4 vCPUs (AMD EPYC).", "r²SCAN single point, 10 runs (16 atoms): from 19 s (64 k-points, light settings) to 1.9 min (64 k-points, spin-polarised, light settings) on 4 vCPUs (AMD EPYC), summing to 13 min.", "r²SCAN single point, 9 runs (spin-polarised, light settings): from 23 s (16 atoms, 64 k-points) to 2.0 min (64 atoms, 16 k-points) on 16 vCPUs (AMD EPYC), summing to 7.7 min.", "r²SCAN relaxation, 7 runs: from 23 s (16 atoms, 64 k-points, 6 steps) to 3.3 min (32 atoms, 196 k-points, spin-polarised, 3 steps) on 16 vCPUs (AMD EPYC), summing to 8.4 min.", "r²SCAN single point with band energies (32 atoms, 196 k-points, bands at 42 k-points, spin-polarised): 6.2 min on 16 vCPUs (AMD EPYC).", "Together these used 6.8 vCPU-hours."]}}